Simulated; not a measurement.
{"formula": "NaCa2ScCl8", "space_group": "P2/m", "property": "refractive index and optical absorption", "method": {"name": "r²SCAN+rVV10 by independent particles, moved to HSE06's gap, without excitons, local fields, phonons or spin–orbit coupling", "program": "dft", "known_error": "In our tests on 54 crystals with direct gaps over 1.2 eV, it missed the refractive index measured below the gap by 3% on average, while Abbe numbers were about a quarter too high, and absorption near the edge was often only half the measured."}, "notes": ["The onsets rest on HSE06's gap, which is too narrow in such halides, and leave out excitons, which lower a real edge and so take back part of that error. In our tests on five, that gap lay from 1.5 eV under the measured edge of absorption to 0.3 above it.", "Coordinates of k are in the reciprocal axes of the conventional cell.", "The remaining notes are on the crystal's structure and ground state.", "The gap of a halide in r²SCAN+rVV10 is typically 25 to 35% too narrow, by our tests."], "values": {"refractive_index_at_long_wavelengths": 1.71, "electronic_permittivity": 2.92, "refractive_index_at_589_nm": 1.74, "refractive_index_at_589_nm_by_polarisation": {"at 35° from c": 1.72, "at 35° from a": 1.74, "along b": 1.75}, "birefringence_at_long_wavelengths": 0.031, "birefringence_at_589_nm": 0.034, "abbe_number": 37, "onset_of_direct_absorption_at_1_per_μm_eV": 5.4, "onset_above_band_gap_eV": 0.04, "onset_of_direct_absorption_at_10_per_μm_eV": 5.58, "direct_absorption_at_589_nm_per_μm": 0, "efficiency_of_an_ideal_solar_cell_0.5_μm_thick_by_direct_absorption_percent": 0.0}, "structure": {"cell": {"a": 6.021, "b": 8.112, "c": 6.348, "beta": 90.28}, "sites": [["Na", "1a", 0, 0, 0], ["Ca", "2l", 0.5, 0.2466, 0.5], ["Sc", "1b", 0, 0.5, 0], ["Cl", "2m", 0.2624, 0, 0.3385], ["Cl", "2n", 0.2475, 0.5, 0.3257], ["Cl", "4o", 0.2302, 0.2781, 0.8454]], "relaxed_in": "r²SCAN+rVV10", "starting_structure": "a calculated one from the Alexandria database"}, "ground_state": {"method": "r²SCAN+rVV10", "program": "dft", "energy_above_hull_meV_per_atom": 23, "magnetic_order": "none"}, "notes_on_the_results": {"notes": ["Every transition is moved up by 1.16 eV, which makes the least direct gap 5.40 eV, as in HSE06. The band gap in HSE06 is 5.36 eV, and without phonons nothing is absorbed between the two.", "The transition across r²SCAN+rVV10's least direct gap, at the zone-boundary point k = (0.5, 0, 0), is weak: its Kane energy 2|p|²/m is 0.17 eV, as a mean over polarisations. That is summed over the 2 transitions within about 0.03 eV of the lowest. The first transition at that point whose mean Kane energy is 1 eV or more lies 2.70 eV higher.", "The polarisations' onsets lie close together: their spread, from where one reaches 1 per μm to where all do, is 0.03 eV.", "Up to 12 eV, the mean ε₂, smoothed by 0.1 eV, has peaks of 2.3 at 5.8 eV, 1.6 at 6.7 eV, 4.0 at 8.6 eV and 3.5 at 10.1 eV."]}, "run_times": {"this_property": ["HSE06 single point with band energies (12 atoms, 3×3×3 k-mesh, bands at 8 k-points): 16 s on 16 vCPUs (Intel Xeon).", "r²SCAN+rVV10 single point with independent-particle optics (12 atoms, 60 k-points, 120 bands, k·p interpolation between the k-points): 69 s on 4 vCPUs (Intel Xeon).", "r²SCAN+rVV10 single point with independent-particle optics (12 atoms, 60 k-points, 1 k-point for the optics, 44 empty bands): 37 s on 4 vCPUs (Intel Xeon).", "Together these used 11 vCPU-minutes."]}}